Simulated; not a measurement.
{"formula": "CaAl2O4", "space_group": "P2_1/c", "property": "dielectric response", "method": {"name": "r²SCAN perturbation theory, at 0 K", "program": "dft", "known_error": "In our tests against measurements, in r²SCAN, electronic permittivities of main-group and closed-shell compounds were typically 4% too high (65 crystals), and static ones under 20 were 4% off (85, mostly measured at room temperature)."}, "notes": ["The indices and the reflectance, at normal incidence, hold well below the gap and above the vibrations, and the polarisability is by Clausius and Mossotti's relation. A single permittivity is a mean over directions, and the single index and the reflectance follow from the mean electronic permittivity. The principal indices are listed lowest first, and the birefringence is their spread.", "Tensors have x along a and y in the plane of a and b, and a Born tensor is that of the atom at its site's listed position, with a row for each direction of the field. An element's sites are numbered in the structure's order.", "The listed frequencies are harmonic, at Γ and transverse, with each degenerate set given once. Stability away from Γ wasn't calculated.", "The remaining notes are on the crystal's structure and ground state.", "The measured crystal that matches it was made under high pressure, and may be only metastable at normal pressure.", "A real form can lie above another if it is made at high pressure or temperature. DFT can also misrank two forms, as r²SCAN puts rutile above anatase, and hcp Co above bcc.", "The gap in r²SCAN is typically 20 to 30% too narrow, by our tests."], "caution": "The crystal's structure or ground state is in some doubt; see the notes after the results.", "structure": {"cell": {"a": 7.937, "b": 8.604, "c": 10.274, "beta": 94.99}, "sites": [["Ca", "4e", 0.0008, 0.2141, 0.128], ["Ca", "4e", 0.4653, 0.2413, 0.1461], ["Al", "4e", 0.1787, 0.5559, 0.1388], ["Al", "4e", 0.2255, 0.0591, 0.3682], ["Al", "4e", 0.2934, 0.6081, 0.6162], ["Al", "4e", 0.304, 0.0976, 0.8901], ["O", "4e", 0.0212, 0.5156, 0.8301], ["O", "4e", 0.151, 0.7424, 0.0726], ["O", "4e", 0.2147, 0.0654, 0.0393], ["O", "4e", 0.23, 0.2442, 0.2921], ["O", "4e", 0.2712, 0.0777, 0.5376], ["O", "4e", 0.2844, 0.5752, 0.2974], ["O", "4e", 0.3495, 0.5665, 0.7824], ["O", "4e", 0.4886, 0.6578, 0.5612]], "relaxed_in": "r²SCAN", "starting_structure": "a measured one from the Crystallography Open Database"}, "values": {"static_permittivity": 9.4, "electronic_permittivity": 2.81, "ionic_permittivity": 6.59, "refractive_index": 1.68, "principal_refractive_indices": [1.663, 1.679, 1.69], "birefringence": 0.026, "reflectance_below_the_gap": 0.064, "electronic_polarisability_Å3_per_formula_unit": 7.86, "static_permittivity_tensor": [[10.0, 0, -1.43], [0, 9.36, 0], [-1.43, 0, 8.81]], "electronic_permittivity_tensor": [[2.77, 0, 0.02], [0, 2.82, 0], [0.02, 0, 2.85]], "born_charges_e": [{"site": "Ca1", "mean": 2.42, "tensor": [[2.44, -0.06, 0.14], [-0.06, 2.38, -0.04], [0.13, -0.02, 2.43]]}, {"site": "Ca2", "mean": 2.4, "tensor": [[2.44, -0.06, 0.07], [-0.03, 2.37, 0.23], [0.1, 0.22, 2.4]]}, {"site": "Al1", "mean": 2.5, "tensor": [[2.36, 0.06, 0.06], [-0.04, 2.56, -0.04], [0.06, -0.02, 2.6]]}, {"site": "Al2", "mean": 2.54, "tensor": [[2.43, 0.08, -0.15], [0.05, 2.55, 0.1], [-0.14, 0.08, 2.65]]}, {"site": "Al3", "mean": 2.52, "tensor": [[2.5, -0.08, -0.04], [-0.11, 2.55, 0.01], [0.01, -0.03, 2.52]]}, {"site": "Al4", "mean": 2.53, "tensor": [[2.35, 0.04, 0.15], [-0.01, 2.59, -0.1], [0.1, -0.06, 2.67]]}, {"site": "O1", "mean": -1.87, "tensor": [[-2.29, 0.04, -0.01], [0.08, -1.81, -0.06], [0.02, -0.06, -1.52]]}, {"site": "O2", "mean": -1.85, "tensor": [[-1.61, -0.29, -0.26], [-0.26, -2.16, 0.14], [-0.22, 0.13, -1.79]]}, {"site": "O3", "mean": -1.87, "tensor": [[-1.74, 0.14, 0.19], [0.16, -1.91, 0.15], [0.15, 0.13, -1.96]]}, {"site": "O4", "mean": -1.88, "tensor": [[-1.62, -0.24, -0.12], [-0.19, -2.16, -0.02], [-0.12, -0.04, -1.86]]}, {"site": "O5", "mean": -1.84, "tensor": [[-1.56, -0.31, 0.02], [-0.3, -1.77, 0.07], [0.02, 0.08, -2.19]]}, {"site": "O6", "mean": -1.86, "tensor": [[-1.68, -0.01, -0.31], [-0.02, -1.85, 0.16], [-0.28, 0.21, -2.05]]}, {"site": "O7", "mean": -1.86, "tensor": [[-1.74, -0.37, 0.14], [-0.33, -1.83, 0.16], [0.08, 0.13, -2.02]]}, {"site": "O8", "mean": -1.88, "tensor": [[-2.28, -0.05, 0.1], [-0.07, -1.5, 0.07], [0.1, 0.09, -1.87]]}], "infrared_active_frequencies_cm-1": [75, 93, 99, 107, 113, 133, 135, 153, 162, 165, 172, 180, 189, 192, 193, 194, 199, 206, 217, 218, 238, 247, 251, 257, 262, 275, 277, 287, 292, 296, 305, 315, 317, 341, 342, 348, 351, 373, 374, 380, 392, 406, 409, 430, 430, 445, 445, 464, 473, 527, 542, 551, 571, 573, 582, 609, 634, 636, 651, 658, 667, 695, 699, 721, 752, 760, 761, 775, 776, 785, 790, 808, 823, 834, 844, 853, 868, 869, 877, 883, 893], "permittivity_that_each_adds": [0.0, 0.08, 0.25, 0.95, 0.15, 0.01, 0.52, 0.05, 0.22, 0.43, 0.06, 0.13, 0.3, 0.02, 0.04, 0.0, 0.45, 0.33, 0.35, 0.01, 0.06, 0.05, 0.01, 0.02, 0.18, 0.0, 0.02, 0.04, 0.01, 0.01, 0.0, 0.04, 0.02, 0.0, 0.06, 0.04, 0.0, 0.01, 0.0, 0.0, 0.01, 0.13, 0.23, 0.06, 0.0, 0.01, 0.01, 0.03, 0.01, 0.01, 0.0, 0.02, 0.04, 0.0, 0.0, 0.04, 0.02, 0.07, 0.17, 0.02, 0.16, 0.06, 0.0, 0.02, 0.0, 0.0, 0.12, 0.08, 0.0, 0.07, 0.04, 0.0, 0.08, 0.05, 0.06, 0.0, 0.03, 0.0, 0.0, 0.0, 0.0], "other_optical_frequencies_cm-1": [88, 90, 95, 107, 115, 121, 125, 138, 143, 145, 155, 164, 166, 167, 175, 181, 190, 191, 205, 206, 216, 219, 225, 230, 251, 258, 267, 272, 276, 277, 284, 290, 296, 299, 299, 309, 313, 322, 351, 358, 366, 367, 393, 403, 431, 432, 444, 448, 457, 465, 471, 479, 520, 529, 542, 565, 579, 612, 628, 639, 658, 665, 667, 679, 699, 711, 734, 736, 749, 756, 773, 775, 788, 795, 811, 814, 823, 840, 852, 857, 861, 864, 875, 879], "highest_polar_longitudinal_frequency_cm-1": 934}, "measured": ["Measured: refractive index 1.643 (at 589 nm).", "Measured: refractive index 1.643 (at 589 nm, single value).", "Measured: size of the birefringence 0.02 (single crystal, at 589 nm)."], "ground_state": {"method": "r²SCAN", "program": "dft", "energy_above_hull_meV_per_atom": 10, "magnetic_order": "none"}, "notes_on_the_results": {"notes": ["Of the 6.59 that the ions add to the mean permittivity, 0.95 comes from the vibration at 107 cm⁻¹ (kinetic energy 45% O, 39% Ca and 17% Al). The lowest vibration that adds 0.1 or more is at 99 cm⁻¹ (49% Ca, 39% O and 12% Al), and adds 0.25. The polar vibrations' mean frequency, weighted by what each adds and taken over inverse squares, is 168 cm⁻¹.", "The lowest optical vibration's kinetic energy is 42% Ca, 40% O and 18% Al, and the highest one's 78% O and 22% Al.", "The structure's symmetry forbids piezoelectricity.", "The remaining notes are on the crystal's structure and ground state.", "The crystal lies 10 meV per atom above another structure of this formula, one from the Materials Project in space group P2_1/m."]}, "run_times": {"this_property": ["r²SCAN DFPT Γ-point phonons, permittivity and Born charges with their ground state (56 atoms, 18 k-points, further k-points of its own for the field's response): 2.3 min on 16 vCPUs (AMD EPYC)."]}}